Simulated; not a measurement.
{"formula": "Yb4Ni13C4", "space_group": "Cmmm", "property": "orbital make-up of the electronic states", "method": {"name": "r²SCAN, with Löwdin's projections of the states", "program": "our DFT code", "known_error": "In our tests on 61 crystals, our DFT code and VASP agreed within 0.05 eV on a centre and 1 point on a share nine times in ten, but another choice of orbitals often changes a share by 10 to 60% of itself, and typically moves a centre by 0.1 eV, or by 0.3 for an early metal's d and 0.7 for a metal's p."}, "notes": ["Our DFT code projects the states on free atoms' orbitals, made orthogonal by Löwdin's method, and our own script averages over energy, so counts and shares are approximate.", "A shell's centre is the mean energy of the middle 80% of its filled states, over all its element's atoms, and its marks are the means around their 10% and 90% points. Its count includes its share of the bonds, so a formally empty shell has one too.", "Energies are from the Fermi level, and states are counted down to −12 eV, or −17 for Yb 5d and C 2p. A shell may have gaps between its marks, so its centre is a mean and needn't be a level. Weight in a distant band can pull a mark far out, and the centre too.", "Densities of states are of both spins, and are converged to about 5%, except beside narrow peaks and in dips. Those at the Fermi level are averaged over about 0.1 eV, so beside a steep edge they take in its tail.", "The rest of the states lies in shells that aren't named, such as most elements' outer s, or in no orbital, as between the atoms. Most metals' empty p shells aren't projected on, so their neighbours' counts and shares take in part of that weight.", "The d shell of Yb is wide enough to take in part of the neighbours' states, so its weight in the filled states and at the Fermi level can be too high.", "These states are calculated without spin–orbit coupling, which would split Yb 4f.", "The remaining notes are on the crystal's structure and ground state.", "r²SCAN binds trivalent Yb too weakly, by about 0.6 eV for each Yb atom beyond its usual error, and divalent YbCl₂ by 0.4, in our tests against measurement. It also puts Yb's filled 4f levels too high, which narrows the gap of a compound of divalent Yb or closes it.", "r²SCAN can give a metal moments that are too large, or that the real one lacks, and can choose the wrong order."], "caution": "The crystal's structure or ground state is in some doubt; see the notes after the results.", "values": {"filled_shells": {"Yb 5d": {"electrons_per_atom": 2.2, "centre_eV": -3.17, "lower_mark_eV": -8.0, "upper_mark_eV": -0.9}, "Yb 4f": {"electrons_per_atom": 13.5, "centre_eV": -1.0, "lower_mark_eV": -1.6, "upper_mark_eV": -0.4}, "Ni 3d": {"electrons_per_atom": 8.8, "centre_eV": -2.06, "lower_mark_eV": -3.8, "upper_mark_eV": -0.7}, "C 2p": {"electrons_per_atom": 3.4, "centre_eV": -5.48, "lower_mark_eV": -7.8, "upper_mark_eV": -1.8}}, "states_at_the_fermi_level_per_eV_per_atom": 1.24, "mean_states_per_eV_per_atom_in_ranges_from_the_fermi_level": {"−1.5 to 0 eV": 2.85, "−0.3 to 0 eV": 0.92, "0 to 0.3 eV": 0.7, "0 to 1.5 eV": 0.43}, "shares_at_the_fermi_level_percent": {"Yb 4f": 59, "Ni 3d": 29, "Yb 5d": 4, "C 2p": 3, "the rest": 4}, "states_at_the_fermi_level_per_eV_per_atom_of_its_element": {"Yb 5d": 0.26, "Yb 4f": 3.88, "Ni 3d": 0.58, "C 2p": 0.21}}, "structure": {"cell": {"a": 11.637, "b": 11.819, "c": 3.833}, "sites": [["Yb", "4g", 0.1487, 0, 0], ["Yb", "4i", 0, 0.3094, 0], ["Ni", "2c", 0.5, 0, 0.5], ["Ni", "4e", 0.25, 0.25, 0], ["Ni", "4g", 0.3775, 0, 0], ["Ni", "8q", 0.1074, 0.1778, 0.5], ["Ni", "8q", 0.1813, 0.3922, 0.5], ["C", "4f", 0.25, 0.25, 0.5], ["C", "4j", 0, 0.0572, 0.5]], "relaxed_in": "r²SCAN", "starting_structure": "a calculated one from the Materials Project"}, "ground_state": {"method": "r²SCAN", "program": "our DFT code", "energy_above_hull_meV_per_atom": 8, "magnetic_order": "antiferromagnetic", "kind_of_order_is_decided_in_this_method": false}, "notes_on_the_results": {"notes": ["Within 1.5 eV of the Fermi level the density of states, per eV and atom and averaged over about 0.1 eV, is highest (5.04) at −1.00 eV. It stays above half of that from −1.63 to −0.73 eV, which reaches beyond those 1.5 eV. Within 1.5 eV of the Fermi level it is lowest (0.26) at +1.40 eV.", "The remaining notes are on the crystal's structure and ground state.", "One compound that might be among its lowest competing phases, Yb₁₁Ni₆₀C₆ (from the Materials Project, space group Im-3m, with 77 atoms in its primitive cell), went uncalculated, so the energy above the hull may be too low.", "The magnetic order is undecided, since the lowest states are too close to rank with confidence."]}, "run_times": {"this_property": ["Our DFT code, r²SCAN single point with density of states, with its SCF unconverged (42 atoms, 81 k-points, 612-point k-mesh for the density of states, spin-polarised): 4.0 min on 16 vCPUs (AMD EPYC).", "Our DFT code, r²SCAN single point with density of states (42 atoms, 81 k-points, 612-point k-mesh for the density of states, spin-polarised): 26 min on 32 vCPUs (Intel Xeon).", "Together these used 15 vCPU-hours."]}}